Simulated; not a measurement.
{"formula": "Pd13Te2", "space_group": "P-1", "property": "electric field gradients and quadrupole couplings", "method": {"name": "r²SCAN", "program": "our DFT code", "known_error": "In our tests on 74 crystals, 83 quadrupole couplings of various elements lay typically 10% from the measured ones, and within 25% four times in five, though small ones can be far off."}, "notes": ["The gradients are for atoms at rest. Vzz is the tensor's principal value of largest size. A coupling is the size of eQVzz/h, for the isotope's tabulated quadrupole moment Q (Stone, IAEA, INDC(NDS)-0833, 2021). A site's number counts its element's sites in the structure's order.", "Spin–orbit coupling is left out, which can move the gradients at and beside Te. In our tests it moved some heavy elements' by next to nothing, and Bi's in Bi₂Se₃ by over half."], "caution": "Some of these results are doubtful; see the notes after them.", "values": {"sites": {"Pd1": {"Vzz_1e21_V_per_m2": 6.36, "asymmetry": 0.18, "Vzz_axis": "towards a neighbouring Te", "isotope": "105Pd", "quadrupole_coupling_size_MHz": 102, "highest_NQR_line_MHz": 30.3}, "Pd2": {"Vzz_1e21_V_per_m2": 4.75, "asymmetry": 0.93, "Vzz_axis": "at 30° to its shortest bond (to Te)", "isotope": "105Pd", "quadrupole_coupling_size_MHz": 75.8, "highest_NQR_line_MHz": 20.3}, "Pd3": {"Vzz_1e21_V_per_m2": 4.13, "asymmetry": 0.45, "Vzz_axis": "at 74° to its shortest bond (to Pd)", "isotope": "105Pd", "quadrupole_coupling_size_MHz": 65.9, "highest_NQR_line_MHz": 19.1}, "Pd4": {"Vzz_1e21_V_per_m2": 3.25, "asymmetry": 0.05, "Vzz_axis": "along its bonds to Pd and Te", "isotope": "105Pd", "quadrupole_coupling_size_MHz": 51.9, "highest_NQR_line_MHz": 15.5}, "Pd5": {"Vzz_1e21_V_per_m2": 2.83, "asymmetry": 0.62, "Vzz_axis": "at 58° to its shortest bond (to Pd)", "isotope": "105Pd", "quadrupole_coupling_size_MHz": 45.1, "highest_NQR_line_MHz": 12.7}, "Pd6": {"Vzz_1e21_V_per_m2": 5.1, "asymmetry": 0.84, "Vzz_axis": "at 36° to its shortest bond (to Te)", "isotope": "105Pd", "quadrupole_coupling_size_MHz": 81.3, "highest_NQR_line_MHz": 22.1}, "Pd7": {"Vzz_1e21_V_per_m2": 4.96, "asymmetry": 0.21, "Vzz_axis": "along its bonds to Pd and Te", "isotope": "105Pd", "quadrupole_coupling_size_MHz": 79.2, "highest_NQR_line_MHz": 23.5}, "Te": {"Vzz_1e21_V_per_m2": -5.9, "asymmetry": 0.61}}}, "structure": {"cell": {"a": 6.242, "b": 6.271, "c": 6.944, "alpha": 68.3, "beta": 70.37, "gamma": 84.01}, "sites": [["Pd", "1a", 0, 0, 0], ["Pd", "2i", 0.0667, 0.7405, 0.3961], ["Pd", "2i", 0.195, 0.2077, 0.1926], ["Pd", "2i", 0.267, 0.9343, 0.5961], ["Pd", "2i", 0.3331, 0.6678, 0.9961], ["Pd", "2i", 0.3992, 0.396, 0.391], ["Pd", "2i", 0.4693, 0.1277, 0.8009], ["Te", "2i", 0.1642, 0.4625, 0.7614]], "relaxed_in": "r²SCAN", "starting_structure": "a calculated one from the Alexandria database"}, "ground_state": {"method": "r²SCAN", "program": "our DFT code", "energy_above_hull_meV_per_atom": 19, "magnetic_order": "none"}, "notes_on_the_results": {"notes": ["By Löwdin's projections, Pd1's d orbitals hold 9.39 electrons, and dxy + dx²−y² − (dxz + dyz)/2 − dz² is +0.06, with z along the axis of Vzz; Pd6's d orbitals hold 9.36 electrons, and dxy + dx²−y² − (dxz + dyz)/2 − dz² is +0.09, with z along the axis of Vzz; Pd7's d orbitals hold 9.37 electrons, and dxy + dx²−y² − (dxz + dyz)/2 − dz² is +0.09, with z along the axis of Vzz. These counts move charge from anions to cations, so they compare only between sites with like neighbours, and to about 0.03 electron. A positive imbalance makes Vzz more positive, but uneven p orbitals, which aren't counted, often outweigh it.", "The gradient at Pd1, Pd2, Pd3, Pd4, Pd5, Pd6 and Pd7 is what is left of large parts that cancel. In our repeats of gradients over 0.3 × 10²¹ V/m² that passed our other checks, our DFT code's and VASP's sizes differed by over a quarter at 3 of 36 sites of Pd and 12 of 55 of Pt.", "At Te, a coarser mesh of k-points may change the gradient by up to a quarter, or by 0.04 × 10²¹ V/m² where it is small.", "Where the asymmetry is near 1, Vzz's sign and axis say little."]}, "run_times": {"this_property": ["Our DFT code, r²SCAN single point with electric field gradients, 2 runs (15 atoms): 45 s (384 k-points) and 69 s (800 k-points) on 16 vCPUs (AMD EPYC).", "Our DFT code, r²SCAN single point (15 atoms, 384 k-points): 58 s on 16 vCPUs (AMD EPYC).", "Together these used 46 vCPU-minutes."]}}